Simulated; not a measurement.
{"formula": "ZnNpF6", "space_group": "Fm-3m", "property": "effective masses", "method": {"name": "r²SCAN without spin–orbit coupling or phonons, as the bare bands' conductivity masses, averaged over each edge's carriers at 300 K", "program": "The DFT code and BoltzTraP2 26.3.1"}, "notes": ["The distance to the next band is the least at one k-point, among the states within 0.1 eV of the edge.", "A density-of-states mass is that of one band with both spins which would hold as many carriers.", "The moments are held in their order, which a real crystal may have lost at 300 K. Another order, even of nearly the same energy, can halve or double a heavy mass.", "Values are capped at 50 mₑ. A heavier mass is only rough, and the interpolation's noise can make it far too light.", "In reality an actinide's 5f bands are much changed by spin–orbit coupling and by correlation, which are left out, so the figures for any edge that is made of them are only a rough guide.", "The remaining notes are on the crystal's structure and ground state.", "A partly filled 5f shell has several states in r²SCAN, and a calculation can end in one that is up to 0.1 eV per atom above the lowest, with another gap and another ranking of the magnetic orders.", "The ground state's moments on neptunium are the spins alone, without the orbital moments that spin–orbit coupling brings. The real moments on neptunium, and their order, may be quite different, or they may vanish.", "r²SCAN puts the filled 5f levels of neptunium too high and the empty ones too low, so the real gap may be much wider than r²SCAN's, as it was by 1.5 to 2 eV in our tests of three dioxides.", "With spin–orbit coupling a gap in r²SCAN is usually too narrow, so it needn't be nearer the real one than the gap without.", "r²SCAN can choose the wrong magnetic order, or give one to a crystal that really has none."], "caution": "Some of these results are doubtful; see the notes after them.", "values": {"electron_mass_mₑ": 31, "electron_density_of_states_mass_mₑ": 22, "effective_density_of_conduction_states_at_300_K_per_cm3": 2.6e+21, "conduction_bottom_at": "L", "distance_to_the_next_conduction_band_of_its_spin_eV": 0.0, "distance_to_the_conduction_bottom_of_the_other_spin_eV": 0.25, "hole_mass_mₑ": "over 50", "hole_density_of_states_mass_mₑ": 36, "effective_density_of_valence_states_at_300_K_per_cm3": 5.3e+21, "valence_top_at": "L", "distance_to_the_next_valence_band_of_its_spin_eV": 0.0, "distance_to_the_valence_top_of_the_other_spin_eV": 2.18}, "structure": {"cell": {"a": 8.368}, "sites": [["Zn", "4a", 0, 0, 0], ["Np", "4b", 0.5, 0.5, 0.5], ["F", "24e", 0.2407, 0, 0]], "relaxed_in": "r²SCAN", "starting_structure": "a calculated one from the Alexandria database"}, "ground_state": {"method": "r²SCAN", "program": "dft", "energy_above_hull_meV_per_atom": 45, "magnetic_order": "ferromagnetic", "kind_of_order_is_decided_in_this_method": false}, "notes_on_the_results": {"notes": ["Holes, whose edge lies at L: 140 mₑ in all directions. Their density-of-states mass, that of one band with both spins which would hold as many carriers as all their valleys do, is 35.6 mₑ. At the edge's own wavevector, the next band of its spin lies 0.05 eV lower. Among the states within 0.1 eV of the edge, that vertical distance falls to zero. The other spin's edge lies about 2.18 eV lower.", "The gap of these bands, 2.05 eV, is well under HSE06's, 4.22, so their edges may be other states than the real ones, or have other shapes.", "The remaining notes are on the crystal's structure and ground state.", "The magnetic order is undecided, since the lowest states are too close to rank with confidence."], "on_the_method": {"known_error": "We have no test on magnets or on bands as narrow as its electrons' and holes', whose masses depend strongly on the functional, and whose real carriers often hop as small polarons."}}, "run_times": {"this_property": ["r²SCAN single point with band energies, 2 runs (8 atoms, 8×8×8 k-mesh, spin-polarised): 14 s (bands at 20 k-points) and 14 s (bands at 10 k-points) on 4 vCPUs (AMD EPYC).", "r²SCAN single point with band energies, 3 runs (8 atoms, 8×8×8 k-mesh, spin-polarised): from 6 s (bands at 111 k-points) to 25 s (bands at 320 k-points) on 16 vCPUs, summing to 46 s.", "BoltzTraP2, band interpolation and Boltzmann transport (8 atoms, 8 bands, 105 irreducible k-points): 9 s on 4 vCPUs (Intel Xeon).", "Together these used 15 vCPU-minutes."]}}